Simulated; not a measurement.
{"formula": "K2Tl2SnBr6", "space_group": "C2/m", "property": "spin–orbit splittings at the band edges", "method": {"name": "r²SCAN with spin–orbit coupling", "program": "dft", "known_error": "In our tests on 11 semiconductors with no atom heavier than tellurium, r²SCAN's split-off energies were typically 5% under the measured ones (in Carrier and Wei, arXiv:cond-mat/0403409), while its gaps are usually too narrow, and its spin splittings have had only one test against measurement (Sakano et al., arXiv:1205.3005)."}, "notes": ["The bands, and so the gap, were made self-consistent with spin–orbit coupling, with no atom moved.", "The crystal has an inversion, which with time reversal keeps every level twofold, so no band's spins are split.", "Coordinates of k are in the reciprocal axes of the conventional cell.", "The remaining notes are on the crystal's structure and ground state.", "Without spin–orbit coupling, the gap in r²SCAN+rVV10 of a halide of Tl or Pb is typically about 10% too narrow.", "With spin–orbit coupling a gap in r²SCAN+rVV10 is usually too narrow, so it needn't be nearer the real one than the gap without."], "structure": {"cell": {"a": 8.124, "b": 13.431, "c": 7.854, "beta": 109.47}, "sites": [["K", "4g", 0, 0.3386, 0], ["Tl", "4h", 0, 0.1789, 0.5], ["Sn", "2a", 0, 0, 0], ["Br", "4i", 0.2212, 0, 0.7608], ["Br", "8j", 0.2319, 0.1564, 0.2286]], "relaxed_in": "r²SCAN+rVV10", "starting_structure": "a calculated one from the Alexandria database"}, "values": {"r²SCAN_gap_without_the_coupling_eV": 2.76, "r²SCAN_gap_with_the_coupling_eV": 2.51, "valence_top_at": "near k = (0.42, 0, −0.46)", "conduction_bottom_at": "zone-boundary point k = (0, 1, 0)", "valence_spin_splitting_meV": 0, "valence_spin_splitting_coefficient_α_eV_Å": 0, "conduction_spin_splitting_meV": 0, "conduction_spin_splitting_coefficient_α_eV_Å": 0}, "ground_state": {"method": "r²SCAN+rVV10", "program": "dft", "energy_above_hull_meV_per_atom": 42, "magnetic_order": "none"}, "notes_on_the_results": {"notes": ["Without the coupling, neither edge is a threefold level that lies clear of the other bands, so no split-off energy is given."]}, "run_times": {"this_property": ["r²SCAN single point, 2 runs (11 atoms): 11 s (3×3×3 k-mesh) and 25 s (96 k-points) on 4 vCPUs (Intel Xeon).", "r²SCAN single point with band energies (11 atoms, 3×3×3 k-mesh, bands at 81 k-points): 18 s on 16 vCPUs (Intel Xeon).", "r²SCAN single point with band energies (11 atoms, 3×3×3 k-mesh, bands at 28 k-points): 22 s on 4 vCPUs (Intel Xeon).", "r²SCAN+SOC single point with band energies (11 atoms, 3×3×3 k-mesh, with a search for the band edges over many further k-points): 10 s on 16 vCPUs (AMD EPYC).", "Together these used 11 vCPU-minutes."]}}